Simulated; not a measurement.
{"formula": "Sr3CaHf4O12", "space_group": "Pm", "property": "point defect", "of": {"defect": "Sr on Ca's site"}, "method": {"name": "HSE06 supercell at one k-point, with the atoms held where r²SCAN left them after a search in PBEsol, and corrected for its size", "program": "VASP 6.6.1, with our DFT code for the band gap and the permittivities, and pydefect 0.10.1 for the correction"}, "notes": ["Charges from +2 to −2 were calculated, in a supercell of 80 atoms whose images lie 11.4 Å apart. There, at one mean-value k-point, away from Γ, VASP relaxed 17 defect structures with PBEsol, and then, with r²SCAN, the best at each charge that the defect held. A relaxation stops, often at its first step in the second functional, once it is predicted to gain under 4 meV more in the first or 8 meV in the second, and that gain is counted. One that runs out of steps may have up to 50 meV left. The size correction (after Kumagai and Oba) uses a static permittivity of 26 to 33 by axis.", "An electron that might trap itself beside it wasn't sought. This Sr has no valence electron left to give once the defect's charge is 0, so at +2 the further holes are on the host's atoms. Only the nearest neighbours are listed, so longer bonds may be left out.", "The remaining notes are on the crystal's structure and ground state.", "The gap in r²SCAN is typically 20 to 30% too narrow, by our tests."], "caution": "Some of these results are doubtful; see the notes after them.", "values": {"host_band_gap_eV": 5.91, "stable_charges": null, "transition_levels": [{"charges": "+2/0", "above_valence_band_eV": null, "below_conduction_band_eV": null}]}, "structure": {"cell": {"a": 5.718, "b": 8.121, "c": 5.782, "beta": 90.16}, "sites": [["Sr", "1a", 0, 0, 0], ["Sr", "1a", 0.4846, 0, 0.507], ["Sr", "1b", 0.4981, 0.5, 0.4436], ["Ca", "1b", 0.9856, 0.5, 0.9306], ["Hf", "2c", 0.4928, 0.2525, 0.9738], ["Hf", "2c", 0.9938, 0.2519, 0.4712], ["O", "1a", 0.5635, 0, 0.9655], ["O", "1a", 0.9202, 0, 0.4485], ["O", "1b", 0.0655, 0.5, 0.5124], ["O", "1b", 0.3994, 0.5, 0.9856], ["O", "2c", 0.2092, 0.2093, 0.757], ["O", "2c", 0.2846, 0.2158, 0.2631], ["O", "2c", 0.7085, 0.2872, 0.6882], ["O", "2c", 0.7877, 0.3009, 0.1794]], "relaxed_in": "r²SCAN", "starting_structure": "a calculated one from the Materials Project"}, "ground_state": {"method": "r²SCAN", "program": "our DFT code", "energy_above_hull_meV_per_atom": 8, "magnetic_order": "none"}, "notes_on_the_results": {"notes": ["VASP then ran HSE06 on three of the defect's structures and on the perfect cell, with the atoms held. Those are the states that were stable in r²SCAN or might become so, and the hybrid hasn't tested any other charge. The valence-band top is the perfect cell's highest level, moved by r²SCAN's step from its k-point to the true top, and the gap of 5.9 eV is HSE06's by our DFT code. These values leave out spin–orbit coupling, which narrows the ground state's gap by 0.09 eV.", "The study in r²SCAN has these doubts. A hole traps itself beside it by 0.62 eV, and in the perfect crystal by 0.63 eV, so the defect hardly binds it, and the energy and levels at a charge of +1 aren't counted. Whether a charge more positive than 0 is stable isn't known, since that turns on an energy that this method can't give. The hybrid ran only on its structures, so a level beside a charge of +1 isn't settled here either.", "As the Fermi level rises through the gap, the defect's charge seems to go from +2 to 0. (+2/0) isn't settled, and came out 0.44 eV above the valence-band top and 5.47 eV below the conduction-band bottom. It takes more than one electron at once (negative U), and there the charge +1 lies 0.11 eV higher. No negative state was found to be stable in the gap.", "Counting from the valence-band top, the study from r²SCAN's energies, in the same gap, has (+2/+1) unsettled at 0.08 eV; (+1/0) at 0.62 eV. That study's energy at a charge of +1 isn't plain r²SCAN's, whose self-interaction tends to spread a carrier. The trapped hole's energy is taken from its orbital, as calculated in the same structure without that carrier. Not all of that study's levels are settled.", "At a charge of 0, it has 8 O at 2.51 to 2.88 Å, where Ca had 8 O at 2.39 to 2.87 Å. At a charge of +2, it has 8 O at 2.39 to 2.97 Å, where Ca had 8 O at 2.39 to 2.87 Å, and one O atom has moved 1.0 Å off its site, and two O have formed a bond of 1.54 Å.", "At a charge of +2, HSE06 leaves a force of 1.0 eV/Å, net of any in the perfect cell, on an atom, so that state might gain up to some tenths of an eV by relaxing. With self-interaction taken out, the study in r²SCAN traps a hole 0.62 eV from the valence-band top, at a charge of +1. Methods can differ by half an eV or more on such a carrier, even on one structure.", "HSE06 often makes so wide a gap too narrow, by a few tenths of an eV or, in the widest, by over 2 eV, so levels may lie further from one edge or both than is given, and one just inside the true gap may be missed."], "on_the_method": {"known_error": "This sort of defect wasn't checked systematically, but donors' levels deeper than 0.1 eV were 0.3 eV from measured ones on average, and anion vacancies' 0.5 eV."}}, "run_times": {"this_property": ["Our DFT code, r²SCAN single point (20 atoms, 36 k-points): 29 s on 4 vCPUs (Intel Xeon).", "Our DFT code, HSE06 single point with band energies (20 atoms, 24 k-points, bands at 1 k-point): 89 s on 16 vCPUs (Intel Xeon).", "Our DFT code, r²SCAN single point with band energies (20 atoms, 64 k-points, bands at 4 k-points): 43 s on 4 vCPUs (Intel Xeon).", "Our DFT code, r²SCAN DFPT Γ-point phonons, permittivity and Born charges with their ground state (20 atoms, 36 k-points, further k-points of its own for the field's response): 1.8 min on 16 vCPUs (Intel Xeon).", "pydefect, finite-size charge corrections, 23 runs: 1 to 4 s each on 4 vCPUs, summing to 50 s.", "Its runs, timed or not, include those on the perfect crystal, and the semilocal search for the defect's structures."]}}